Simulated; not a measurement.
{"material": "amorphous Si₅₆Y₃₆Al₈ oxide", "family": "silicate glasses and oxynitrides", "design": {"base": "Si", "second": "Y", "second_percent": 36, "third": "Al", "third_percent": 8, "fourth": null, "fourth_percent": 0, "nitrogen": 0}, "nominal_atomic_percent": {"Al": 2.88, "O": 64.03, "Si": 20.14, "Y": 12.95}, "method": "One cell of this glass, which learned potentials quenched from the melt and DFT then relaxed. One cell's values scatter about the glass's. Springs kept the hot anions from pairing. So fast a quench leaves more disorder than a real glass has, and the composition may really crystallise or unmix. VASP then calculated the cells in r²SCAN+rVV10 at one k-point, without spin. A cell counts as relaxed if no force is over 0.15 eV/Å. A learned potential proposes how the ions follow a strain or a field, and directions in which it slides are pinned. That can leave one cell's modulus a fifth too high. The moduli are Voigt's averages, an upper bound. Neighbours are counted within 1.32 times the cation's usual distance to its three nearest anions, and their means are over the cations. The mean bond length averages each kind of bond's median. The formation energy is from the elements' crystals and molecules, whose runs had their own cutoff and k-meshes, with no correction. The electrons' responses are plain r²SCAN's. The spectrum is of independent electrons on a finer mesh, with the empty bands raised by HSE06's shift. Tauc's line is fitted where α is 30,000 to 200,000 per cm, and no gap is given where it ends well below the cells' lowest transitions. The index is at 633 nm, from ε∞ in a finite field, with that spectrum's dispersion.", "check_against_measurements": {"summary": "Against measurements on dense films and bulk glasses of oxides and oxynitrides, this method's mean error, and its root-mean-square error in a change, were: density 1% low and 5% (45 cases); Young's modulus 18% low and 21% (29 cases); index 1% high and 3% (34 cases); dielectric constant κ 3% low and 37% (76 cases); Tauc gap 13% low and 23% (31 cases, and 1 with no value). Over amorphous materials of all sorts, they were 1% high and 2% for 50 bond lengths, and 1% high and 13% for 53 coordination numbers. No formation energy or thermal conductivity was compared.", "properties": {"density": {"bar": "met", "least_change_taken_as_resolved": "12%"}, "Young's modulus": {"bar": "missed, with an error in a change of 21% (23% among films), against a bar of 11% and 64% for predicting no change", "least_change_taken_as_resolved": "26%"}, "refractive index": {"bar": "missed, with an error in a change of 4.1% among films, against a bar of 3.5% and 19% for predicting no change", "least_change_taken_as_resolved": "7%"}, "dielectric constant κ": {"bar": "missed, with an error in a change of 37% (45% among films), against a bar of 15% and 90% for predicting no change", "least_change_taken_as_resolved": "57%"}, "Tauc gap": {"bar": "missed, with an error in a change of 23%, against a bar of 9% and 39% for predicting no change", "least_change_taken_as_resolved": "26%"}, "mean bond length": {"bar": "missed, with an error in a change of 2.7% among films, against a bar of 2% and 22% for predicting no change", "least_change_taken_as_resolved": "4%"}, "mean coordination number": {"bar": "missed, with an error in a change of 13% (15% among films), against a bar of 10% and 69% for predicting no change", "least_change_taken_as_resolved": "17%"}}}, "atoms_in_the_cell": {"Al": 3, "O": 64, "Si": 20, "Y": 13}, "density_g_per_cm3": 3.664, "youngs_modulus_gpa": 111.06, "mean_coordination": 4.944, "mean_bond_length_angstrom": 1.973, "formation_energy_ev_per_atom": -3.332, "static_dielectric_constant": 9.205, "refractive_index": 1.717, "tauc_gap_ev": 6.426, "bulk_modulus_gpa": 82.24, "shear_modulus_gpa": 43.555, "electronic_dielectric_constant": 2.898, "hse06_gap_between_levels_at_gamma_ev": 5.587, "failures": [], "structure_from_the_learned_potential": {"cubic_cell_side_angstrom": 10.876, "positions_angstrom": {"Al": [[3.641, 5.591, 6.778], [9.643, 4.804, 0.715], [5.658, 7.494, 8.368]], "O": [[9.727, 8.329, 8.744], [1.52, 8.382, 7.966], [3.348, 0.677, 1.996], [10.873, 10.469, 7.462], [8.836, 9.15, 3.183], [7.192, 2.217, 10.777], [3.452, 7.514, 4.465], [4.212, 1.865, 4.337], [0.461, 1.929, 10.076], [10.441, 4.684, 5.85], [9.68, 5.825, 3.396], [6.52, 8.588, 5.036], [3.879, 5.008, 5.153], [1.289, 7.425, 0.019], [6.57, 0.023, 6.601], [1.377, 9.903, 1.353], [7.163, 0.198, 4.145], [6.223, 4.614, 0.665], [8.825, 9.193, 6.015], [3.872, 3.225, 10.547], [0.126, 7.266, 5.544], [3.707, 10.403, 7.894], [10.717, 5.959, 8.031], [7.554, 1.909, 8.125], [8.922, 6.291, 0.212], [8.181, 4.3, 7.43], [5.721, 0.48, 9.443], [3.536, 2.196, 8.192], [9.643, 4.055, 10.022], [6.345, 6.238, 9.407], [6.511, 2.623, 2.455], [9.964, 8.98, 0.744], [6.697, 9.617, 1.969], [5.98, 3.018, 6.158], [8.465, 0.183, 9.639], [7.221, 6.694, 3.097], [0.654, 10.094, 9.757], [1.603, 1.518, 3.74], [7.181, 7.714, 7.509], [5.154, 8.784, 9.382], [1.952, 5.944, 6.697], [10.412, 0.453, 4.936], [1.649, 9.899, 4.819], [7.578, 4.354, 4.238], [8.608, 3.679, 1.612], [9.013, 2.433, 5.849], [8.262, 6.611, 5.486], [0.445, 7.643, 2.507], [6.037, 7.236, 0.893], [4.328, 7.145, 7.257], [4.58, 10.179, 5.113], [4.156, 5.744, 2.726], [1.636, 5.603, 3.691], [8.751, 0.687, 2.129], [5.803, 3.598, 8.694], [3.978, 5.988, 10.663], [3.364, 10.576, 10.439], [0.341, 5.03, 1.554], [2.005, 1.115, 6.307], [3.285, 3.266, 2.561], [3.61, 4.774, 8.278], [3.76, 8.936, 1.662], [10.63, 3.024, 7.879], [1.352, 4.403, 9.839]], "Si": [[8.165, 5.84, 4.056], [7.064, 3.298, 1.084], [0.127, 3.409, 9.463], [3.19, 6.004, 4.003], [0.171, 9.179, 8.486], [5.595, 5.998, 10.859], [1.171, 0.586, 5.019], [6.186, 10.194, 5.224], [7.727, 8.03, 6.027], [7.849, 10.369, 2.791], [0.601, 8.46, 1.011], [3.096, 1.781, 3.143], [4.536, 10.239, 9.318], [0.317, 6.032, 2.845], [4.183, 3.432, 9.011], [9.595, 3.638, 6.751], [3.008, 10.215, 1.159], [7.185, 1.154, 9.568], [0.345, 6.013, 6.487], [6.842, 3.271, 7.505]], "Y": [[2.992, 8.816, 6.22], [8.748, 6.411, 8.896], [2.758, 4.526, 0.897], [5.168, 7.954, 2.806], [8.909, 0.355, 6.88], [1.763, 0.784, 8.536], [4.411, 1.246, 6.427], [10.103, 0.242, 0.189], [8.101, 7.862, 1.418], [10.521, 9.023, 4.513], [5.27, 3.761, 3.876], [1.993, 6.438, 9.106], [8.487, 2.393, 3.624]]}}, "structure_relaxed_by_dft": {"cubic_cell_side_angstrom": 10.856, "positions_angstrom": {"Al": [[3.639, 5.572, 6.763], [9.619, 4.788, 0.72], [5.646, 7.471, 8.357]], "O": [[9.705, 8.307, 8.717], [1.519, 8.352, 7.947], [3.36, 0.669, 1.995], [0.003, 10.441, 7.422], [8.816, 9.126, 3.19], [7.19, 2.192, 10.76], [3.442, 7.506, 4.452], [4.218, 1.874, 4.324], [0.455, 1.925, 10.068], [10.43, 4.661, 5.816], [9.646, 5.843, 3.374], [6.502, 8.573, 5.035], [3.879, 4.996, 5.139], [1.292, 7.408, 0.018], [6.553, 0.027, 6.599], [1.369, 9.892, 1.346], [7.154, 0.198, 4.142], [6.218, 4.593, 0.675], [8.814, 9.178, 6.004], [3.872, 3.226, 10.555], [0.137, 7.245, 5.507], [3.691, 10.385, 7.868], [10.687, 5.934, 8.001], [7.545, 1.918, 8.109], [8.914, 6.281, 0.217], [8.169, 4.31, 7.42], [5.704, 0.484, 9.413], [3.534, 2.184, 8.201], [9.614, 4.047, 10.001], [6.338, 6.215, 9.391], [6.502, 2.59, 2.458], [9.937, 8.963, 0.739], [6.684, 9.597, 1.96], [5.957, 3.035, 6.157], [8.451, 0.164, 9.585], [7.17, 6.673, 3.123], [0.648, 10.077, 9.728], [1.603, 1.535, 3.718], [7.162, 7.702, 7.504], [5.133, 8.762, 9.364], [1.952, 5.918, 6.672], [10.38, 0.486, 4.901], [1.643, 9.902, 4.82], [7.587, 4.325, 4.239], [8.6, 3.654, 1.617], [8.979, 2.426, 5.85], [8.25, 6.59, 5.495], [0.452, 7.632, 2.499], [6.039, 7.219, 0.896], [4.324, 7.126, 7.241], [4.564, 10.174, 5.097], [4.15, 5.737, 2.713], [1.629, 5.589, 3.689], [8.74, 0.68, 2.119], [5.799, 3.595, 8.702], [3.975, 5.98, 10.636], [3.35, 10.561, 10.414], [0.337, 5.015, 1.554], [1.994, 1.153, 6.292], [3.286, 3.271, 2.546], [3.605, 4.76, 8.264], [3.735, 8.898, 1.642], [10.608, 3.011, 7.863], [1.348, 4.397, 9.819]], "Si": [[8.142, 5.822, 4.061], [7.055, 3.27, 1.091], [0.122, 3.404, 9.446], [3.185, 5.991, 3.994], [0.17, 9.157, 8.457], [5.591, 5.979, 10.844], [1.162, 0.614, 5.004], [6.17, 10.183, 5.215], [7.713, 8.017, 6.024], [7.834, 10.349, 2.786], [0.598, 8.446, 1.004], [3.104, 1.786, 3.129], [4.519, 10.221, 9.293], [0.314, 6.025, 2.842], [4.177, 3.426, 9.015], [9.574, 3.635, 6.737], [3.001, 10.194, 1.152], [7.172, 1.145, 9.539], [0.347, 5.992, 6.461], [6.829, 3.281, 7.499]], "Y": [[2.989, 8.807, 6.198], [8.731, 6.397, 8.884], [2.746, 4.539, 0.903], [5.155, 7.943, 2.801], [8.889, 0.359, 6.876], [1.75, 0.794, 8.514], [4.392, 1.267, 6.413], [10.072, 0.244, 0.187], [8.092, 7.825, 1.439], [10.504, 9.015, 4.51], [5.279, 3.768, 3.856], [2.0, 6.428, 9.086], [8.491, 2.359, 3.64]]}}, "run_times": ["melt and quench on the learned potential PET-MAD-S 1.6 (with VASP's single points, to correct its pressure), 6 runs (100 to 103 atoms): 6,414 to 7,194 s each on 4 vCPUs (AMD EPYC).", "r²SCAN+rVV10 relaxation in VASP, 6 runs (100 to 103 atoms): 290 to 857 s each on 16 vCPUs (AMD EPYC).", "r²SCAN response to a field in VASP, 4 runs (100 atoms): 995 to 1,734 s each on 16 vCPUs (AMD EPYC, Intel Xeon).", "r²SCAN+rVV10 force constants in VASP, 4 runs (100 atoms): 445 to 740 s each on 16 vCPUs (AMD EPYC).", "r²SCAN+rVV10 elastic constants in VASP, with no result: 1,531 s on 16 vCPUs (AMD EPYC).", "HSE06 levels in VASP, 4 runs (100 atoms): 155 to 245 s each on 16 vCPUs (AMD EPYC).", "r²SCAN optical spectrum in VASP, 4 runs (100 atoms): 671 to 1,006 s each on 16 vCPUs (AMD EPYC).", "r²SCAN+rVV10 elastic constants in VASP, 5 runs (100 to 103 atoms): 727 to 1,277 s each on 16 vCPUs (AMD EPYC)."]}